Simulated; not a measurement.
{"formula": "Rb2SnSb2Se6", "space_group": "P-3", "property": "electric field gradients and quadrupole couplings", "method": {"name": "r²SCAN+rVV10", "program": "dft", "known_error": "In our tests on 74 crystals, 83 quadrupole couplings of various elements lay typically 10% from the measured ones, and within 25% four times in five, though small ones can be far off."}, "notes": ["The gradients are for atoms at rest. Vzz is the tensor's principal value of largest size. A coupling is the size of eQVzz/h, for the isotope's tabulated quadrupole moment Q (Stone, IAEA, INDC(NDS)-0833, 2021).", "Spin–orbit coupling is left out, which can move the gradients at and beside Sn and Sb. In our tests it moved some heavy elements' by next to nothing, and Bi's in Bi₂Se₃ by over half.", "The remaining notes are on the crystal's structure and ground state.", "Without spin–orbit coupling, a narrow gap in r²SCAN+rVV10 of a compound of Sb, Te, Hg or Tl can be too wide as well as too narrow."], "caution": "Some of these results are doubtful; see the notes after them.", "values": {"sites": {"Rb": {"Vzz_1e21_V_per_m2": -1.8, "asymmetry": 0.0, "isotope": "87Rb", "quadrupole_coupling_size_MHz": 5.81, "highest_NQR_line_MHz": 2.9}, "Sn": {"Vzz_1e21_V_per_m2": -1.24, "asymmetry": 0.0}, "Sb": {"Vzz_1e21_V_per_m2": -24.6, "asymmetry": 0.0, "Vzz_axis": "along c", "isotope": "121Sb", "quadrupole_coupling_size_MHz": 323, "highest_NQR_line_MHz": 96.8}, "Se": {"Vzz_1e21_V_per_m2": -28.1, "asymmetry": 0.84}}}, "structure": {"cell": {"a": 7.225, "c": 7.766}, "sites": [["Rb", "2d", "1/3", "2/3", 0.4249], ["Sn", "1a", 0, 0, 0], ["Sb", "2d", "1/3", "2/3", 0.9596], ["Se", "6g", 0.0913, 0.3275, 0.7817]], "relaxed_in": "r²SCAN+rVV10", "starting_structure": "a calculated one, made by putting other elements into a structure from the Materials Project or the Crystallography Open Database and relaxing it with the learned potential PET-OMat"}, "ground_state": {"method": "r²SCAN+rVV10", "program": "dft", "energy_above_hull_meV_per_atom": 6, "magnetic_order": "none"}, "notes_on_the_results": {"notes": ["By Löwdin's projections, Sb's p orbital along the axis of Vzz holds 1.08 electrons, and the two across it 0.79 each on average. These counts move charge from anions to cations, so they compare only between sites with like neighbours, and to about 0.03 electron. In our tests such counts followed large changes of a gradient, but not always those of about 10%.", "Where the asymmetry is near 1, Vzz's sign and axis say little."]}, "run_times": {"this_property": ["r²SCAN+rVV10 single point with electric field gradients (11 atoms, 5×5×5 k-mesh): 56 s on 4 vCPUs (Intel Xeon).", "r²SCAN+rVV10 single point (11 atoms, 5×5×5 k-mesh): 46 s on 4 vCPUs (Intel Xeon).", "Together these used 6.8 vCPU-minutes."]}}